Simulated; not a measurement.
{"formula": "La3ThN4", "space_group": "Cmmm", "property": "orbital make-up of the electronic states", "method": {"name": "r²SCAN, with Löwdin's projections of the states", "program": "our DFT code", "known_error": "In our tests on 61 crystals, our DFT code and VASP agreed within 0.05 eV on a centre and 1 point on a share nine times in ten, but another choice of orbitals often changes a share by 10 to 60% of itself, and typically moves a centre by 0.1 eV, or by 0.3 for an early metal's d and 0.7 for a metal's p."}, "notes": ["Our DFT code projects the states on free atoms' orbitals, made orthogonal by Löwdin's method, and our own script averages over energy, so counts and shares are approximate.", "A shell's centre is the mean energy of the middle 80% of its filled states, over all its element's atoms, and its marks are the means around their 10% and 90% points. Its count includes its share of the bonds, so a formally empty shell has one too.", "What a shell has below the lowest energy that is counted, as in the 2s bands of N, O and F, is left out, so its count can be short.", "Energies are from the Fermi level, and states are counted down to −12 eV. A shell may have gaps between its marks, so its centre is a mean and needn't be a level. Weight in a distant band can pull a mark far out, and the centre too.", "Densities of states are of both spins, and are converged to about 5%, except beside narrow peaks and in dips. Those at the Fermi level are averaged over about 0.1 eV, so beside a steep edge they take in its tail.", "The rest of the states lies in shells that aren't named, such as most elements' outer s, or in no orbital, as between the atoms. Most metals' empty p shells aren't projected on, so their neighbours' counts and shares take in part of that weight.", "The d shells of La and Th are wide enough to take in part of the neighbours' states, so their weight in the filled states and at the Fermi level can be too high.", "The f shell of La is empty in the free atom, so its count is mixed in from other states, and its weight in the filled states and at the Fermi level depends much on the projection.", "The f shell of Th is empty in the free atom, so its count is mixed in from other states, and its weight in the filled states and at the Fermi level depends much on the projection.", "These states are calculated without spin–orbit coupling, which would split Th 5f and Th 6d."], "caution": "The crystal's structure or ground state is in some doubt; see the notes after the results.", "values": {"filled_shells": {"La 5d": {"electrons_per_atom": 1.5, "centre_eV": -2.55, "lower_mark_eV": -3.8, "upper_mark_eV": -0.7}, "La 4f": {"electrons_per_atom": 0.2, "centre_eV": -2.35, "lower_mark_eV": -3.5, "upper_mark_eV": -1.0}, "Th 6d": {"electrons_per_atom": 1.8, "centre_eV": -2.92, "lower_mark_eV": -3.9, "upper_mark_eV": -1.2}, "Th 5f": {"electrons_per_atom": 0.5, "centre_eV": -2.39, "lower_mark_eV": -3.5, "upper_mark_eV": -1.3}, "N 2p": {"electrons_per_atom": 4.0, "centre_eV": -2.63, "lower_mark_eV": -3.7, "upper_mark_eV": -1.7}}, "states_at_the_fermi_level_per_eV_per_atom": 0.2, "mean_states_per_eV_per_atom_in_ranges_from_the_fermi_level": {"−1.5 to 0 eV": 0.14, "−0.3 to 0 eV": 0.19, "0 to 0.3 eV": 0.26, "0 to 1.5 eV": 0.37}, "shares_at_the_fermi_level_percent": {"La 5d": 61, "Th 6d": 14, "N 2p": 10, "La 4f": 7, "Th 5f": 5, "the rest": 1}, "states_at_the_fermi_level_per_eV_per_atom_of_its_element": {"La 5d": 0.33, "La 4f": 0.04, "Th 6d": 0.23, "Th 5f": 0.088, "N 2p": 0.042}}, "structure": {"cell": {"a": 7.452, "b": 10.519, "c": 3.722}, "sites": [["La", "2a", 0, 0, 0], ["La", "4f", 0.25, 0.25, 0.5], ["Th", "2b", 0.5, 0, 0], ["N", "4h", 0.2653, 0, 0.5], ["N", "4i", 0, 0.2596, 0]], "relaxed_in": "r²SCAN", "starting_structure": "a calculated one from the Alexandria database"}, "ground_state": {"method": "r²SCAN", "program": "our DFT code", "energy_above_hull_meV_per_atom": 7, "magnetic_order": "none"}, "notes_on_the_results": {"notes": ["Within 1.5 eV of the Fermi level the density of states, per eV and atom and averaged over about 0.1 eV, is highest (0.53) at the upper end of that range. Within 1.5 eV of the Fermi level it is lowest (0.031) at −1.00 eV.", "The remaining notes are on the crystal's structure and ground state.", "The crystal lies 7 meV per atom above another structure of this formula, one built by analogy with a form of La₃UN₄, in space group P2/c."]}, "run_times": {"this_property": ["Our DFT code, r²SCAN single point with density of states (8 atoms, 360 k-points, 2,178-point k-mesh for the density of states): 12 s on 16 vCPUs (AMD EPYC)."]}}